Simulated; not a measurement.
{"material": "amorphous Si₈₈Ti₇Al₅ oxide", "nominal_atomic_percent": {"Al": 1.68, "O": 66.39, "Si": 29.58, "Ti": 2.35}, "how_its_cells_were_made": "The learned potential PET-MAD-S 1.6 cooled 6 melts of about 101 atoms (starting temperature 4400 to 4500 K) at 97 to 99 K/ps, with its pressure corrected to DFT's, to 45% of their starting temperature, and then to 300 K in a few ps. VASP, in r²SCAN+rVV10 without spin, then relaxed each glass's atoms and volume at 0 K. Springs kept the hot anions from pairing. So fast a quench leaves more disorder than a real glass has, and the composition may really crystallise or unmix.", "cell": "Number 2 of 6. One cell's values scatter about the glass's.", "atoms_in_the_cell": {"Al": 2, "O": 67, "Si": 30, "Ti": 2}, "structure": {"method": "A learned potential's quench, last relaxed in r²SCAN+rVV10 by our DFT code.", "cubic_cell_side_angstrom": 11.39, "positions_angstrom": {"Al": [[3.77, 8.91, 4.12], [8.97, 4.25, 9.27]], "O": [[8.91, 2.44, 8.79], [10.11, 9.49, 8.51], [10.25, 9.22, 3.22], [1.55, 5.46, 10.85], [0.44, 7.95, 9.77], [6.25, 6.97, 5.08], [6.98, 2.39, 6.62], [2.26, 6.72, 1.76], [9.48, 7.84, 1.15], [4.03, 2.04, 10.54], [7.59, 9.2, 5.47], [0.47, 11.05, 4.07], [5.28, 8.1, 9.66], [7.1, 7.31, 0.01], [8.3, 9.69, 11.14], [1.3, 0.03, 1.17], [4.82, 2.36, 5.26], [1.27, 2.2, 2.68], [9.25, 7.48, 9.98], [9.07, 11.18, 4.46], [10.19, 6.66, 3.32], [1.41, 5.72, 8.11], [6.52, 0.13, 5.57], [2.19, 1.26, 5.17], [8.59, 3.82, 10.91], [3.56, 4.22, 1.17], [3.0, 9.22, 2.23], [5.96, 9.65, 0.36], [8.74, 11.09, 7.01], [4.68, 7.17, 7.19], [8.0, 4.51, 7.85], [2.76, 3.66, 4.24], [5.37, 2.08, 1.48], [4.58, 4.99, 5.67], [2.72, 9.89, 5.09], [1.91, 1.36, 9.01], [1.64, 2.47, 0.09], [0.35, 2.89, 5.05], [8.86, 5.08, 1.76], [6.87, 1.89, 3.83], [9.42, 2.85, 6.2], [10.9, 0.8, 9.92], [7.96, 2.59, 1.65], [6.33, 4.47, 0.93], [6.09, 0.48, 10.79], [0.04, 0.1, 7.5], [0.19, 4.81, 1.99], [10.6, 9.64, 5.87], [2.99, 0.12, 3.16], [1.37, 10.37, 9.54], [2.86, 8.44, 8.65], [5.16, 4.06, 3.26], [10.59, 4.75, 9.01], [5.46, 9.16, 3.83], [3.67, 6.09, 9.4], [4.56, 7.49, 0.78], [3.65, 7.29, 4.71], [7.09, 0.04, 1.79], [2.62, 3.73, 9.28], [8.4, 0.62, 11.11], [3.86, 11.33, 0.73], [10.63, 1.88, 0.91], [9.83, 4.21, 3.99], [7.83, 8.0, 3.19], [2.41, 8.71, 11.25], [10.52, 7.04, 7.71], [10.97, 4.99, 6.31]], "Si": [[4.16, 7.46, 8.68], [10.42, 7.99, 8.99], [10.46, 3.76, 5.4], [0.69, 0.31, 8.97], [7.95, 10.76, 5.61], [4.76, 6.61, 5.66], [9.39, 7.94, 2.76], [3.06, 7.96, 1.11], [5.72, 8.16, 11.23], [1.64, 2.49, 4.25], [11.21, 5.58, 7.78], [6.29, 1.71, 5.34], [10.22, 10.44, 7.23], [8.52, 8.1, 11.28], [4.82, 1.07, 0.12], [8.29, 2.99, 7.34], [6.93, 1.55, 2.27], [6.75, 8.34, 4.37], [2.51, 2.37, 10.1], [1.77, 8.86, 9.76], [0.78, 1.61, 1.23], [7.17, 10.83, 0.19], [5.02, 3.84, 1.68], [10.46, 10.3, 4.38], [2.05, 11.2, 4.49], [7.92, 4.06, 0.97], [2.28, 5.28, 9.39], [4.32, 3.79, 4.64], [2.72, 10.86, 1.74], [10.17, 5.16, 2.74]], "Ti": [[9.58, 1.74, 10.7], [1.83, 5.06, 1.17]]}}, "density": {"method": "The volume that VASP's r²SCAN+rVV10 gave after the learned potential's quench.", "known_error": "It was 4% from the measured density (root mean square) in 45 oxide glasses and dense films.", "g_per_cm3": 2.32}, "thermal_conductivity": {"method": "Calculated by the harmonic theory of Allen and Feldman, in r²SCAN+rVV10 without spin, by our plane-wave PAW DFT code. That relaxed the cell's atoms again at its volume, to 0.003 eV/Å, and found its force constants by perturbation theory, at 500 eV and Γ. They were interpolated to 4×4×4 wavevectors, with the long-ranged forces of the Born charges. A mode's diffusivity sums its couplings to the others by the heat flux, and we gave that sum's delta function a Gaussian's standard deviation of 1.5 meV, which is four spacings of the lower half of the modes. The modes have Bose–Einstein statistics, and the structure is frozen at every temperature. Anharmonicity, the long free paths of sound waves, any electrons' heat and a film's interfaces are left out.", "known_error": "It usually reads low, and it failed its check on films. For about 55 bulk oxide glasses at room temperature, it gave a median 0.8 of the measured value, and 0.65 to 1.1 for eight in ten. About a quarter of those were measured as diffusivities, which we multiplied by our own heat capacities. For 19 oxide and nitride films the median was 0.8 too, but that range was 0.5 to 1.6, and it predicted the changes between one laboratory's films no better than assuming none. In–Zn and In–Ga–Zn oxides read 0.45 to 0.75, and no oxide of Hf or Zr could be checked. Other temperatures are nearly unchecked, and the cold values can be much lower still, as Si₃N₄'s was at 100 K.", "cautions": ["Some of these results are doubtful; see the notes after them."], "at_300_k_w_per_m_k": 0.901, "along_x_y_and_z_at_300_k_w_per_m_k": [0.961, 0.86, 0.883], "by_temperature_w_per_m_k": {"100 K": 0.458, "150 K": 0.632, "200 K": 0.751, "250 K": 0.837, "300 K": 0.901, "400 K": 0.989, "500 K": 1.04, "600 K": 1.08}, "notes_on_the_results": {"cautions": ["In this cell, some interpolated modes away from Γ are imaginary, and are left out."]}}, "dielectric_response": {"method": "Perturbation theory in r²SCAN+rVV10 by our DFT code, on a shifted 2×2×2 mesh, with the ions' part from the harmonic modes at Γ. One soft mode can dominate that part in a cell.", "known_error": "These weren't themselves checked against measurements. In 356 oxide cells both constants were a median 2% above those of a method in VASP, whose static constant erred by about 25% against measured oxides. That one was 1.6 to 1.8 times too high for five of nine films with much La or Zr, and only 0.4 to 0.6 of the four highest measured constants, those of Nb₂O₅, SrTa₂O₆, LaLuO₃ and a bismuth borate.", "electronic_dielectric_constant": 2.28, "static_dielectric_constant": 4.39, "mean_born_charges_e": {"Al": 2.49, "O": -1.65, "Si": 3.27, "Ti": 3.82}}, "run_times": ["r²SCAN+rVV10 relaxation, perturbation theory with a field and Allen–Feldman sums in our DFT code (101 atoms): 446 s on 16 vCPUs (AMD EPYC)."]}